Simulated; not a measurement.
{"material": "Pt(111) on CaF₂(111) (fluorite structure)", "family": "metal films on oxides and halides", "design": {"metal": "Pt(111)", "substrate": "CaF2(111)"}, "interface": "Pt(111) on CaF₂(111) (fluorite structure)", "metal_structure": "fcc", "model": "A clean film on a clean face, at 0 K. It is strained to a common cell with at least six of its atoms to a layer, and never to a smaller one or a multiple of that, even where the two lattices match, so it usually meets the face at many different sites. The work of adhesion is the work to part them, or twice the metal's surface energy if that is less. The contact angle follows from it by the Young–Dupré equation.", "method": "r²SCAN+rVV10 with PAW at 450 eV, in the DFT code. The learned potential PET-MAD searched for the face's reconstruction and the film's placing, and DFT relaxed the lowest that it found, with the ceramic's lower half held and the film's outer layers rigid. There is no dipole correction. Each material's crystal and surface energy, and an insulator's band edges, were calculated once beforehand, and aren't among this design's timed runs.", "check_against_measurements": {"summary": "The work of adhesion was compared with published wetting, mostly read at second hand (Harding 1970, Ogino 1973, Li 1992, Gladkikh 2015, and others). Nearly all is of liquid drops, whose works were divided by 0.78, the median ratio of the liquids' measured tensions to the calculated surface energies. On 46 pairs, changes were 0.73 J/m² off, against 0.84 for predicting none, but changes of substrate alone were no better than predicting none, and Fe, Co and Ni on silica came out about 1 J/m² too low. So the least change is supported only for a change of metal. A single contact angle, fitted to all pairs, does better, at 0.60. Pairs that reacted in the laboratory were left out, though some are allowed here, such as Ti on MgO. The angle was not scored, and the height and the barrier are unchecked. Three pairs that were found later, on Y₂O₃ and BaTiO₃, were missed by 0.4 to 0.6 J/m², and leave those figures nearly as they are. Only 16 of the listed crystals were compared, so the rest are unchecked, as are films of Sb, Bi and compounds.", "properties": {"work of adhesion": {"bar": "missed, with an error in a change of 0.73 J/m² where at most 0.45 was allowed, and 73% of signs right where 80% were needed", "least_change_taken_as_resolved": "0.8 J/m²"}}, "failed": {"a work of adhesion's change between two substrates": "an error in a change of 0.68 J/m², against a bar of 0.45 and 0.60 for predicting no change"}}, "work_of_adhesion_J_per_m2": 0.51, "work_to_part_J_per_m2": 0.51, "work_to_part_before_sides_relax_J_per_m2": 0.53, "work_to_part_by_PET_MAD_J_per_m2": 0.29, "contact_angle_degrees": 139, "metal_surface_energy_J_per_m2": 2.1, "ceramic_surface_energy_mean_of_both_faces_J_per_m2": 0.6, "first_layer_above_highest_ceramic_atom_angstrom": 2.54, "first_layer_to_nearest_ceramic_atom": {"Pt–F": {"least_angstrom": 2.54, "mean_angstrom": 2.98}, "Pt–Ca": {"least_angstrom": 3.4, "mean_angstrom": 3.67}}, "in_the_top_angstrom_of_a_cell_of_the_bare_face": "1 F and 1 Ca", "area_angstrom2": 88.9, "film_principal_strains": [0.0124, 0.0124], "angle_as_laid_between_film_shortest_in_plane_bond_and_face_shortest_repeat_degrees": 5.2, "k_mesh": [3, 3, 1], "electron_barrier_with_HSE06_edges_eV": 5.02, "ceramic_HSE06_gap_on_its_mesh_eV": 9.53, "barrier_range_over_the_middle_atoms_eV": 0.11, "barrier_definition": "The bulk's HSE06 conduction edge, lined up on the electrostatic potential at the slab's middle atoms, less the slab's r²SCAN+rVV10 Fermi level. The range is the span of those atoms' line-ups. That span is between single sites of a thin, relaxed slab, and isn't the mean's error. In 173 test designs the innermost atoms alone moved the mean by at most about 0.25 eV.", "bulk_HSE06_and_r2SCAN_edges_seconds_on_16_CPUs": 4, "structure_relaxed_by_PET_MAD": {"cell_angstrom": [[-9.574, 3.317, 0.0], [-7.66, -6.633, 0.0], [0.0, 0.0, 28.226]], "elements": ["F", "F", "F", "F", "F", "F", "F", "Ca", "Ca", "Ca", "Ca", "Ca", "Ca", "Ca", "F", "F", "F", "F", "F", "F", "F", "F", "F", "F", "F", "F", "F", "F", "Ca", "Ca", "Ca", "Ca", "Ca", "Ca", "Ca", "F", "F", "F", "F", "F", "F", "F", "F", "F", "F", "F", "F", "F", "F", "Ca", "Ca", "Ca", "Ca", "Ca", "Ca", "Ca", "F", "F", "F", "F", "F", "F", "F", "Pt", "Pt", "Pt", "Pt", "Pt", "Pt", "Pt", "Pt", "Pt", "Pt", "Pt", "Pt", "Pt", "Pt", "Pt", "Pt", "Pt", "Pt", "Pt", "Pt", "Pt", "Pt", "Pt", "Pt", "Pt", "Pt", "Pt", "Pt", "Pt", "Pt", "Pt", "Pt", "Pt", "Pt", "Pt", "Pt", "Pt", "Pt", "Pt", "Pt", "Pt", "Pt", "Pt", "Pt", "Pt", "Pt", "Pt", "Pt", "Pt", "Pt", "Pt", "Pt"], "positions_angstrom": [[-9.57, -1.105, 5.5], [-7.655, 2.212, 5.5], [-5.74, -1.105, 5.5], [-11.485, -4.422, 5.5], [-1.91, -1.105, 5.5], [-7.655, -4.422, 5.5], [-13.4, -1.105, 5.5], [-11.488, -2.213, 6.313], [-9.573, 1.104, 6.313], [-7.658, -2.213, 6.313], [-5.743, 1.104, 6.313], [-3.828, -2.213, 6.313], [-9.573, -5.53, 6.313], [-15.318, -2.213, 6.313], [-13.402, -3.317, 7.116], [-11.487, -0.0, 7.116], [-9.572, -3.317, 7.116], [-7.657, -0.0, 7.116], [-5.742, -3.317, 7.116], [-3.827, -0.0, 7.116], [-17.232, -3.317, 7.116], [-11.489, -2.211, 8.659], [-9.574, 1.105, 8.659], [-7.659, -2.211, 8.659], [-5.744, 1.105, 8.659], [-3.829, -2.211, 8.659], [-9.574, -5.528, 8.659], [-15.319, -2.211, 8.659], [-13.404, -3.317, 9.454], [-11.489, 0.0, 9.454], [-9.574, -3.317, 9.454], [-7.66, 0.0, 9.454], [-5.745, -3.317, 9.454], [-3.83, 0.0, 9.454], [0.0, 0.0, 9.454], [-9.584, -1.098, 10.278], [-7.66, 2.2, 10.278], [-5.74, -1.102, 10.27], [-11.489, -4.421, 10.285], [-1.905, -1.1, 10.278], [-7.663, -4.419, 10.268], [-13.405, -1.108, 10.27], [-13.436, -3.311, 11.836], [-11.518, 0.014, 11.835], [-9.555, -3.293, 11.836], [-7.66, -0.033, 11.837], [-5.749, -3.317, 11.824], [-3.819, -0.026, 11.836], [-9.552, 3.334, 11.834], [-9.594, -1.096, 12.616], [-7.664, 2.191, 12.614], [-5.738, -1.103, 12.598], [-11.492, -4.422, 12.606], [-1.903, -1.098, 12.613], [-7.668, -4.419, 12.596], [-13.41, -1.114, 12.598], [-11.506, -2.214, 13.393], [-9.578, 1.107, 13.375], [-7.621, -2.223, 13.501], [-5.738, 1.096, 13.39], [-3.861, -2.24, 13.488], [-9.57, -5.512, 13.399], [-15.334, -2.173, 13.497], [-19.93, -3.669, 16.0], [-17.147, -3.94, 15.986], [-14.339, -4.186, 16.001], [-21.115, -1.119, 16.024], [-18.334, -1.392, 15.972], [-21.529, -5.951, 15.922], [-18.741, -6.222, 15.987], [-15.966, -6.461, 15.988], [-22.737, -3.394, 15.98], [-15.516, -1.657, 15.917], [-20.357, -8.523, 15.98], [-27.159, -5.451, 16.001], [-24.378, -5.696, 15.917], [-21.265, -2.746, 18.262], [-18.454, -2.996, 18.256], [-15.663, -3.248, 18.242], [-12.87, -3.499, 18.262], [-19.633, -0.444, 18.26], [-22.891, -5.047, 18.188], [-20.087, -5.29, 18.244], [-17.285, -5.547, 18.26], [-24.066, -2.492, 18.257], [-24.49, -7.336, 18.181], [-21.71, -7.575, 18.191], [-18.909, -7.835, 18.258], [-25.68, -4.786, 18.241], [-22.584, -1.807, 20.459], [-19.786, -2.062, 20.459], [-16.987, -2.318, 20.459], [-14.188, -2.573, 20.459], [-11.39, -2.828, 20.459], [-24.205, -4.104, 20.459], [-21.406, -4.359, 20.459], [-18.607, -4.614, 20.459], [-15.808, -4.869, 20.459], [-25.825, -6.4, 20.459], [-23.026, -6.655, 20.459], [-20.228, -6.91, 20.459], [-17.429, -7.165, 20.459], [-19.933, -3.678, 22.726], [-17.134, -3.933, 22.726], [-14.335, -4.188, 22.726], [-21.111, -1.127, 22.726], [-18.312, -1.382, 22.726], [-21.553, -5.974, 22.726], [-18.754, -6.23, 22.726], [-15.956, -6.485, 22.726], [-22.732, -3.423, 22.726], [-15.514, -1.637, 22.726], [-20.375, -8.526, 22.726], [-27.15, -5.464, 22.726], [-24.352, -5.719, 22.726]]}, "structure_relaxed_by_DFT": {"cell_angstrom": [[-9.574, 3.317, 0.0], [-7.66, -6.633, 0.0], [0.0, 0.0, 28.226]], "elements": ["F", "F", "F", "F", "F", "F", "F", "Ca", "Ca", "Ca", "Ca", "Ca", "Ca", "Ca", "F", "F", "F", "F", "F", "F", "F", "F", "F", "F", "F", "F", "F", "F", "Ca", "Ca", "Ca", "Ca", "Ca", "Ca", "Ca", "F", "F", "F", "F", "F", "F", "F", "F", "F", "F", "F", "F", "F", "F", "Ca", "Ca", "Ca", "Ca", "Ca", "Ca", "Ca", "F", "F", "F", "F", "F", "F", "F", "Pt", "Pt", "Pt", "Pt", "Pt", "Pt", "Pt", "Pt", "Pt", "Pt", "Pt", "Pt", "Pt", "Pt", "Pt", "Pt", "Pt", "Pt", "Pt", "Pt", "Pt", "Pt", "Pt", "Pt", "Pt", "Pt", "Pt", "Pt", "Pt", "Pt", "Pt", "Pt", "Pt", "Pt", "Pt", "Pt", "Pt", "Pt", "Pt", "Pt", "Pt", "Pt", "Pt", "Pt", "Pt", "Pt", "Pt", "Pt", "Pt", "Pt", "Pt", "Pt"], "positions_angstrom": [[-9.57, -1.105, 5.5], [-7.655, 2.212, 5.5], [-5.74, -1.105, 5.5], [-11.485, -4.422, 5.5], [-1.91, -1.105, 5.5], [-7.655, -4.422, 5.5], [-13.4, -1.105, 5.5], [-11.488, -2.213, 6.313], [-9.573, 1.104, 6.313], [-7.658, -2.213, 6.313], [-5.743, 1.104, 6.313], [-3.828, -2.213, 6.313], [-9.573, -5.53, 6.313], [-15.318, -2.213, 6.313], [-13.402, -3.317, 7.116], [-11.487, -0.0, 7.116], [-9.572, -3.317, 7.116], [-7.657, -0.0, 7.116], [-5.742, -3.317, 7.116], [-3.827, -0.0, 7.116], [-17.232, -3.317, 7.116], [-11.489, -2.211, 8.659], [-9.574, 1.105, 8.659], [-7.659, -2.211, 8.659], [-5.744, 1.105, 8.659], [-3.829, -2.211, 8.659], [-9.574, -5.528, 8.659], [-15.319, -2.211, 8.659], [-13.404, -3.317, 9.454], [-11.489, 0.0, 9.454], [-9.574, -3.317, 9.454], [-7.66, 0.0, 9.454], [-5.745, -3.317, 9.454], [-3.83, 0.0, 9.454], [0.0, 0.0, 9.454], [-9.584, -1.101, 10.249], [-7.659, 2.199, 10.25], [-5.742, -1.105, 10.242], [-11.489, -4.421, 10.261], [-1.906, -1.1, 10.249], [-7.661, -4.422, 10.241], [-13.405, -1.107, 10.242], [-13.437, -3.308, 11.798], [-11.512, 0.017, 11.796], [-9.55, -3.294, 11.798], [-7.664, -0.034, 11.797], [-5.748, -3.318, 11.787], [-3.82, -0.028, 11.798], [-9.548, 3.328, 11.796], [-9.586, -1.099, 12.588], [-7.661, 2.197, 12.588], [-5.739, -1.105, 12.572], [-11.49, -4.422, 12.586], [-1.905, -1.101, 12.589], [-7.664, -4.421, 12.57], [-13.406, -1.11, 12.573], [-11.502, -2.207, 13.287], [-9.574, 1.105, 13.291], [-7.615, -2.227, 13.41], [-5.743, 1.09, 13.287], [-3.863, -2.243, 13.392], [-9.562, -5.516, 13.294], [-15.333, -2.168, 13.404], [-19.938, -3.671, 15.977], [-17.148, -3.931, 15.97], [-14.335, -4.187, 15.977], [-21.116, -1.123, 15.99], [-18.335, -1.383, 15.951], [-21.541, -5.965, 15.908], [-18.753, -6.233, 15.972], [-15.956, -6.471, 15.97], [-22.729, -3.403, 15.956], [-15.521, -1.65, 15.902], [-20.368, -8.535, 15.959], [-27.159, -5.463, 15.974], [-24.367, -5.704, 15.9], [-21.266, -2.748, 18.221], [-18.46, -2.996, 18.216], [-15.665, -3.241, 18.206], [-12.868, -3.5, 18.221], [-19.632, -0.446, 18.219], [-22.886, -5.048, 18.171], [-20.091, -5.298, 18.208], [-17.284, -5.548, 18.219], [-24.061, -2.488, 18.217], [-24.49, -7.332, 18.167], [-21.71, -7.581, 18.175], [-18.905, -7.843, 18.218], [-25.67, -4.788, 18.204], [-22.586, -1.807, 20.409], [-19.787, -2.062, 20.409], [-16.989, -2.317, 20.409], [-14.19, -2.572, 20.409], [-11.391, -2.828, 20.409], [-24.206, -4.103, 20.409], [-21.408, -4.358, 20.409], [-18.609, -4.614, 20.409], [-15.81, -4.869, 20.409], [-25.827, -6.399, 20.409], [-23.028, -6.654, 20.409], [-20.229, -6.91, 20.409], [-17.431, -7.165, 20.409], [-19.935, -3.678, 22.676], [-17.136, -3.933, 22.676], [-14.337, -4.188, 22.676], [-21.113, -1.127, 22.676], [-18.314, -1.382, 22.676], [-21.555, -5.974, 22.676], [-18.756, -6.229, 22.676], [-15.958, -6.484, 22.676], [-22.733, -3.423, 22.676], [-15.516, -1.637, 22.676], [-20.376, -8.526, 22.676], [-27.152, -5.464, 22.676], [-24.354, -5.719, 22.676]]}, "run_times": ["search of a film's placings with PET-MAD (115 atoms): 44 s on 16 vCPUs (AMD EPYC).", "r²SCAN+rVV10 relaxation of a slab, 5 runs (52 to 115 atoms): 37 to 333 s each on 16 vCPUs (AMD EPYC, Intel Xeon).", "r²SCAN+rVV10 levels of a slab (115 atoms): 81 s on 16 vCPUs (AMD EPYC)."]}